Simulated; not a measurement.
{"formula": "Na2AgBr2Cl", "space_group": "I4/mmm", "property": "refractive index and optical absorption", "method": {"name": "r²SCAN+rVV10 by independent particles, moved to HSE06's gap, without excitons, local fields, phonons or spin–orbit coupling", "program": "dft", "known_error": "In our tests on 54 crystals with direct gaps over 1.2 eV, it missed the refractive index measured below the gap by 3% on average, while Abbe numbers were about a quarter too high, and absorption near the edge was often only half the measured."}, "notes": ["The onsets share the error of HSE06's gap. In our tests on 80 compounds of Cu or Ag, HSE06 missed the measured gap by 0.35 eV on average, and was usually too narrow.", "Coordinates of k are in the reciprocal axes of the conventional cell.", "The remaining notes are on the crystal's structure and ground state.", "r²SCAN+rVV10 puts Cu's and Ag's filled d levels too high, so such a compound's gap is typically 1 to 2 eV too narrow, and can close."], "structure": {"cell": {"a": 4.093, "c": 16.995}, "sites": [["Na", "4e", 0, 0, 0.3407], ["Ag", "2a", 0, 0, 0], ["Br", "4e", 0, 0, 0.164], ["Cl", "2b", 0, 0, 0.5]], "relaxed_in": "r²SCAN+rVV10", "starting_structure": "a calculated one from the Alexandria database"}, "values": {"refractive_index_at_long_wavelengths": 1.81, "electronic_permittivity": 3.29, "refractive_index_at_589_nm": 1.85, "refractive_index_at_589_nm_by_polarisation": {"across c": 1.84, "along c": 1.87}, "birefringence_at_long_wavelengths": 0.024, "birefringence_at_589_nm": 0.024, "abbe_number": 31, "onset_of_direct_absorption_at_1_per_μm_eV": 4.74, "onset_above_band_gap_eV": 1.14, "onset_of_direct_absorption_at_10_per_μm_eV": 4.91, "direct_absorption_at_589_nm_per_μm": 0, "efficiency_of_an_ideal_solar_cell_0.5_μm_thick_by_direct_absorption_percent": 0.0}, "ground_state": {"method": "r²SCAN+rVV10", "program": "dft", "energy_above_hull_meV_per_atom": 37, "magnetic_order": "none"}, "notes_on_the_results": {"notes": ["Every transition is moved up by 0.81 eV, which makes the least direct gap 4.74 eV, as in HSE06. The band gap in HSE06 is 3.60 eV, and without phonons nothing is absorbed between the two.", "The transition across r²SCAN+rVV10's least direct gap, at a point near k = (0.06, 0.05, 0.14), is weak: its Kane energy 2|p|²/m is 0.88 eV, as a mean over polarisations (0.91 across c and 0.83 along c). The first transition at that point whose mean Kane energy is 1 eV or more lies 0.29 eV higher.", "Up to 12 eV, the mean ε₂, smoothed by 0.1 eV, has 5 peaks, of which the lowest in energy and the most prominent are 1.9 at 5.8 eV, 3.2 at 7.7 eV, 5.7 at 9.5 eV and 5.2 at 10.4 eV.", "The remaining notes are on the crystal's structure and ground state.", "The crystal's relaxation began in space group Cmc2_1 with 12 atoms in the primitive cell, and ended within 0.03 Å of the higher symmetry of space group I4/mmm."]}, "run_times": {"this_property": ["HSE06 single point with band energies (6 atoms, 64 k-points, bands at 3 k-points): 16 s on 16 vCPUs (Intel Xeon).", "r²SCAN+rVV10 single point with independent-particle optics (6 atoms, 147 k-points, 56 bands, k·p interpolation between the k-points): 19 s on 4 vCPUs (Intel Xeon).", "r²SCAN+rVV10 single point with independent-particle optics (6 atoms, 147 k-points, 1 k-point for the optics, 14 empty bands): 23 s on 4 vCPUs (Intel Xeon).", "Together these used 7.1 vCPU-minutes."]}}